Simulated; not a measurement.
{"step": "cyclo[C(CH2CH3)(SiH)CHCHCHCH]* → cyclo[C(CH2CH3)(Si)CHCHCHCH]* + H*", "face": "NiSi(111)", "about": "Part of a network of reactions for the thermal atomic layer deposition of NiSi on itself. The slab was cut from the crystal at rev-vdW-DF2's lattice (a = 5.156, b = 3.364, c = 5.600 Å), and is 8.2 Å thick, with its lowest 57% of atoms held and Ni and Si outermost. In rev-vdW-DF2 it had the lowest surface energy, by only 1 to 3%, of 39 endings of 9 low-index faces that aren't polar, each in its smallest cell, at chemical potentials midway between those of the film's equilibria with its two neighbouring solids. In rev-vdW-DF2's tests of this slab with Cl, CO and an adatom, a finer k-mesh than the energies' moved an energy of adsorption by up to 0.01 eV (0.8%), a wider cell (where the site was the same) by 0.009 eV (0.7%), and more held layers by 0.03 eV (2.3%), where the percentages are of those energies' mean size.", "method": "Plane-wave PAW DFT in our DFT code. rev-vdW-DF2 made the structures and vibrations, from starts that learned potentials proposed, and r²SCAN+rVV10, optB88-vdW and RPBE are single points on those structures. optB88-vdW is close kin to rev-vdW-DF2, so their agreement shows little, and RPBE has no dispersion, so it binds large fragments too weakly. A star marks what is adsorbed. Each fragment is alone in its cell on a clean face, where a film that grows is crowded and rough. Energies are electronic, with no zero-point energy unless they say so. The slab is Ni42Si48, with its lowest 51 atoms held, in a cell of 1.16 nm² by 27.5 Å, with a dipole correction. Its k-mesh is 2×2 shifted for structures and 3×3 shifted for energies, which are extrapolated from a Gaussian smearing of 0.2 eV. Each energy had a search for lower electronic states. rev-vdW-DF2's also tested for a magnet, and the other methods have spin only where it found one. Wavenumbers are with the slab held still, so by the reduced mass the stretch of a bond to one of its atoms is too low, by up to about half where that atom is much the lighter. Reactants and products are each at their lowest found, and apart, from runs that aren't among those timed here. Atoms count as bonded within 1.22 times the sum of their covalent radii plus 0.1 Å, and hollows of different stacking aren't told apart.", "search": "The learned potential PET-MAD began 18 scans and 40 guesses with the bonds half made, and refined the lowest, which it also tried at 24 other places. Another learned potential climbed from 32 copies of the lowest tops. DFT tried 4 of the lowest paths, and a lower one may exist. Moves between sites and conformers are taken to be faster than the step. One calculator jumped between all these structures, which is the likely cause of any warning on its trajectory's energy.", "known_errors": ["Against 15 barriers of small molecules on Ru, Rh, Ir and NiAl, derived from measurements (three are those of functionals that match molecular beams, one of them RPBE), the mean absolute error was 0.41 eV (46% of the mean size) in rev-vdW-DF2, 0.50 (55%) in r²SCAN+rVV10, 0.35 (39%) in optB88-vdW and 0.16 (18%) in RPBE. On average rev-vdW-DF2 put the 7 from the gas 0.56 eV (77%) too low, the 5 splittings on the surface 0.29 eV (31%) too low and the 3 recombinations 0.28 eV (22%) too high. In rev-vdW-DF2, 29 differences between them of over 0.2 eV (0.87 on average) were 58% off, and 86% had the right sign. So rev-vdW-DF2 missed our pass mark (0.2 eV and 25%, with differences under 50% off and 85% right in sign). RPBE met it. Trends between faces are barely tested. No measured case had a halogen, a precursor or a large ligand, or was on Mo or a silicide.", "A random 162 steps were searched again on PET-MAD alone, about three times as hard and from another seed. In rev-vdW-DF2 its top was over 0.1 eV lower (about 14% of a typical barrier) in 24, and that much higher in 11. Only 10 of the lower ones were converged saddles that lead to the products, and those were at most 0.5 eV lower.", "As a test of the program alone, VASP made r²SCAN+rVV10 single points on the same structures for 1099 steps of smaller fragments without spin. Its barriers differed from our DFT code's by a mean 0.004 eV (0.6% of their mean size), and by at most 0.03."], "outcome": "The top is a saddle that was converged on DFT's forces, with a negative curvature along its mode. DFT relaxations from its two sides gave the structures before and after it. Those could stop at 0.05 eV/Å, so either may be a shelf and no true minimum.", "top_above_the_reactants_eV": {"rev-vdW-DF2": 0.64, "r²SCAN+rVV10": 0.68, "optB88-vdW": 0.64, "RPBE": 0.69, "range": "0.05 eV, 8% of their mean size (0.04 eV without RPBE)"}, "reaction_energy_eV": {"rev-vdW-DF2": -0.49, "r²SCAN+rVV10": -0.64, "optB88-vdW": -0.44, "RPBE": -0.32, "range": "0.32 eV, 68% of their mean size (0.20 eV without RPBE)", "signs": "agree"}, "rates": {"about": "By transition-state theory, at kT/h over the highest in free energy of the top and the two sides, with no tunnelling, diffusion or count of equivalent paths. Where two fragments meet, a constant is per site, and is to be multiplied by both coverages. The adsorbate's atoms vibrate harmonically on a rigid slab, with imaginary modes and those under 50 cm⁻¹ raised to that, which understates the entropy of what is loosely bound.", "°C": [200, 300, 400], "forward": {"rev-vdW-DF2_zero_point_change_to_the_top_eV": -0.11, "rev-vdW-DF2_prefactor_over_the_top_at_300_°C_per_s": "9.7e+12", "log10_rate_constant_per_s": {"rev-vdW-DF2": [7.3, 8.4, 9.1], "r²SCAN+rVV10": [6.9, 8.0, 8.8], "optB88-vdW": [7.3, 8.3, 9.1], "RPBE": [6.7, 7.9, 8.7], "range": [0.6, 0.5, 0.4], "range_without_RPBE": [0.4, 0.4, 0.3]}}, "backward": {"rev-vdW-DF2_zero_point_change_to_the_top_eV": -0.09, "rev-vdW-DF2_prefactor_over_the_top_at_300_°C_per_s": "1.5e+13", "log10_rate_constant_per_s": {"rev-vdW-DF2": [2.1, 4.1, 5.5], "r²SCAN+rVV10": [0.0, 2.4, 4.0], "optB88-vdW": [2.6, 4.5, 5.8], "RPBE": [3.2, 5.0, 6.3], "range": [3.2, 2.6, 2.3], "range_without_RPBE": [2.6, 2.1, 1.8]}}}, "in_rev-vdW-DF2": {"apart": {"cyclo[C(CH2CH3)(SiH)CHCHCHCH]*": "Si to 1 Ni and 2 Si; C to 1 Si (×2)", "cyclo[C(CH2CH3)(Si)CHCHCHCH]*": "Si to 2 Ni and 3 Si; C to 1 Si (×2)", "H*": "H to 1 Si"}, "along_the_path": {"before": {"eV_against_the_top_on_the_structures_mesh": -0.65, "parting_Si9–H10_Å": 1.51, "bonded": "Si to 1 Ni and 3 Si; C to 1 Si (×2)"}, "top": {"eV_against_the_top_on_the_structures_mesh": 0.0, "parting_Si9–H10_Å": 1.99, "bonded": "Si to 2 Si; H to 1 Si; C to 1 Si (×2)"}, "after": {"eV_against_the_top_on_the_structures_mesh": -0.94, "parting_Si9–H10_Å": 3.87, "bonded": "Si to 1 Ni and 3 Si; H to 1 Si; C to 1 Si (×2)"}}, "at_the_top": {"bonds_to_the_slab_Å": {"Si9–Si(s)": [2.29, 2.33], "H10–Si(s)": [1.73], "C11–Si(s)": [1.97], "C13–Si(s)": [1.96]}, "own_bonds_Å": {"C1–C5": 1.53, "C5–C8": 1.53, "C8–Si9": 2.01, "C8–C11": 1.56, "C11–C13": 1.56, "C13–C15": 1.5, "C8–C17": 1.5, "C15–C17": 1.35}, "bader_charge_e": -1.3, "bader_charges_e": {"C1": 0.02, "C5": 0.06, "C8": -0.48, "Si9": 0.72, "C11": -0.56, "C13": -0.57, "C15": -0.04, "C17": -0.05}, "work_function_eV": {"clean": 4.92, "with_it": 4.23}, "largest_move_of_a_slab_atom_Å": 0.38, "wavenumbers_cm-1": "651i 54 84 117 129 179 184 216 243 258 303 351 373 406 457 557 621 676 689 743 754 786 807 890 913 941 971 999 1014 1050 1060 1079 1085 1112 1126 1191 1215 1252 1301 1325 1365 1427 1442 1449 1559 2896 2897 2921 2930 2935 2987 3013 3076 3096", "structure_Å": "C1 0.00 0.00 4.16; H2 -0.29 -0.78 3.43; H3 -0.85 0.14 4.84; H4 0.85 -0.38 4.75; C5 0.35 1.31 3.45; H6 0.59 2.09 4.20; H7 -0.53 1.67 2.89; C8 1.53 1.21 2.47; Si9 1.20 -0.23 1.11; H10 1.89 -2.08 1.35; C11 1.79 2.53 1.69; H12 1.19 3.33 2.15; C13 3.31 2.87 1.82; H14 3.47 3.86 2.29; C15 3.83 1.76 2.69; H16 4.87 1.69 2.99; C17 2.87 0.89 3.05; H18 3.05 0.00 3.67; Si(s) -0.34 -0.87 -0.52; Si(s) 2.86 0.09 -0.45; Si(s) 2.52 -3.07 0.08; Si(s) 1.09 2.51 -0.16; Si(s) 4.17 3.02 0.07"}}, "doubts": ["Some of these results are doubtful; see the notes after them."], "notes_on_the_results": {"doubts": ["cyclo[C(CH2CH3)(SiH)CHCHCHCH]* moves an atom of the slab by 1.12 Å, so it doesn't simply lie on the face as that was cut."]}, "run_times": ["a search for a fragment's poses with the learned potential PET-MAD (108 atoms): 1,260 s on 16 vCPUs (AMD EPYC).", "a search for a step's saddles with the learned potential PET-MAD (108 atoms): 1,997 s on 16 vCPUs (AMD EPYC).", "rev-vdW-DF2 search for a saddle and its ends in our DFT code, with the learned potential PET-MAD choosing the steps, 2 runs (108 atoms): 768 to 1,465 s each on 16 vCPUs (AMD EPYC).", "rev-vdW-DF2 relaxation of a slab in our DFT code (90 atoms): 40 s on 16 vCPUs (AMD EPYC).", "rev-vdW-DF2 single point on a slab in our DFT code, with a search for lower electronic states, 3 runs (90 to 108 atoms): 25 to 410 s each on 16 vCPUs (AMD EPYC).", "r²SCAN+rVV10 single point on a slab in our DFT code, with a search for lower electronic states, 2 runs (90 to 108 atoms): 171 to 370 s each on 16 vCPUs (AMD EPYC).", "optB88-vdW single point on a slab in our DFT code, with a search for lower electronic states, 2 runs (90 to 108 atoms): 38 to 99 s each on 16 vCPUs (AMD EPYC).", "RPBE single point on a slab in our DFT code, with a search for lower electronic states, 2 runs (90 to 108 atoms): 40 to 67 s each on 16 vCPUs (AMD EPYC).", "searches for saddles and their ends with a learned potential, and not DFT (108 atoms): 25 s on one shared H100.", "rev-vdW-DF2 force constants of an adsorbate by finite differences in our DFT code, 3 runs (108 atoms): 849 to 1,059 s each on 16 vCPUs (AMD EPYC)."]}